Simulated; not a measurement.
{"formula": "SnS2", "space_group": "P-3m1", "property": "phonon-limited carrier mobility", "of": {"carriers": "electrons"}, "method": {"name": "Iterated Boltzmann equation with all phonons and electron–phonon matrix elements in PBEsol at the structure given, dipoles and quadrupoles included, on bands that our own script fitted to HSE06's, without spin–orbit coupling", "program": "ABINIT 10.8.3, and our DFT code for HSE06's bands", "known_error": "It leaves out defects, dopants and two-phonon scattering, and in our tests on ten mobilities it gave 0.7 to 3.2 times the measured value, and typically 1.7 times. None of those ten was across layers, where GaSe's electrons got 5 to 6.5 times their measured mobility."}, "notes": ["The conductivity mass is the harmonic mean over three axes.", "Values without an axis are means over directions.", "The phonon that bends the layers is hard to interpolate, and our own script may have corrected it, which moved that phonon by 15 to 27% in two tests.", "The acoustic phonons' share is that of the resistivity's mean over directions, on the coarser mesh of wavevectors.", "The remaining notes are on the crystal's structure and ground state.", "The gap in r²SCAN+rVV10 is typically 20 to 30% too narrow, by our tests."], "caution": "Some of these results are doubtful; see the notes after them.", "values": {"drift_mobility_300K_cm2_per_V_s": 55, "drift_mobility_by_axis_300K_cm2_per_V_s": {"a": 67, "c": 32}, "weighted_mobility_300K_cm2_per_V_s": 130, "diffusion_coefficient_300K_cm2_per_s": 1.4, "momentum_relaxation_time_300K_fs": 15, "acoustic_branches_share_of_resistance_to_nearest_5_percent": 10, "conductivity_mass_300K_in_electron_masses": 0.46, "conductivity_mass_by_axis_300K_in_electron_masses": {"a": 0.36, "c": 1.0}, "density_of_states_mass_of_all_valleys_300K_in_electron_masses": 1.8, "effective_density_of_states_300K_1e19_per_cm3": 5.8, "modelled_seebeck_coefficient_at_1e18_per_cm3_300K_microvolt_per_K": -510, "modelled_highest_power_factor_300K_microwatt_per_cm_K2": 12, "electronic_permittivity": 6.7, "static_permittivity": 13.7, "highest_phonon_energy_meV": 43}, "structure": {"cell": {"a": 3.661, "c": 5.965}, "sites": [["Sn", "1a", 0, 0, 0], ["S", "2d", "1/3", "2/3", 0.2455]], "relaxed_in": "r²SCAN+rVV10", "starting_structure": "a measured one from the Crystallography Open Database"}, "ground_state": {"method": "r²SCAN+rVV10", "program": "our DFT code", "energy_above_hull_meV_per_atom": 0, "magnetic_order": "none"}, "notes_on_the_results": {"notes": ["The power factor isn't converged with the carriers' mesh of wavevectors.", "The electrons lie in six valleys near k = (0, 0.47, 0.33) in the cell's reciprocal vectors. The band's next minimum is 0.59 eV further from the gap, in one valley at Γ. The valleys' places and number are PBEsol's.", "The permittivities are PBEsol's, with its gap widened by 1.02 eV, as much as HSE06 widens it between PBEsol's edges. 1/ε∞ − 1/ε₀, together with the polar phonons' energy, sets how strongly those of long wavelength scatter. At shorter wavelengths the scattering keeps more of PBEsol's own screening.", "The Seebeck coefficient and the power factor are from a model with these carriers alone, in which the conductivity is a power of the energy, fitted to the Boltzmann equation's solution. The power factor is the highest within the doping that the model covers, at about 5 × 10¹⁹ per cm³. The model leaves out scattering by dopants, screening by their carriers, and phonon drag. In our tests on 19 samples of seven crystals, within the doping that it covers, it gave 0.3 to 1.4 times the measured Seebeck coefficients, and typically 0.8 times. It gave 1.2 to 6 times four measured power factors. With a third as many wavevectors the power factor is 31% higher, so it isn't converged and is probably too high.", "With PBEsol's own bands (conductivity mass 0.46 mₑ) and electronic permittivity (7.9), the mobility would be about 1.1 times as high. With a third as many wavevectors for the carriers, the mobility is 16% higher, so a finer mesh would probably lower it further. That is for the mean. The coarser mesh gives 80 in the basal plane and 32 along c."]}, "run_times": {"this_property": ["ABINIT, PBEsol search for band valleys with its ground state (3 atoms): 55 s on 32 vCPUs (Intel Xeon).", "ABINIT, PBEsol DFPT electron–phonon coupling with its ground state and iterative Boltzmann mobilities (3 atoms, 75-point q-mesh, k-meshes up to 60×60×12 near the band edge): 7.5 min on 60 vCPUs (AMD EPYC)."]}}